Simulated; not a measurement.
{"formula": "RbMnPuBr6", "space_group": "P-31c", "property": "effective masses", "method": {"name": "r²SCAN+U+rVV10 without spin–orbit coupling or phonons, as the bare bands' conductivity masses, averaged over each edge's carriers at 300 K", "program": "The DFT code and BoltzTraP2 26.3.1"}, "notes": ["A carrier's mass is the harmonic mean over directions.", "The distance to the next band is the least at one k-point, among the states within 0.1 eV of the edge.", "The masses are averaged over magnetic domains.", "The moments are held in their order, which a real crystal may have lost at 300 K. Another order, even of nearly the same energy, can halve or double a heavy mass.", "Values are capped at 50 mₑ. A heavier mass is only rough, and the interpolation's noise can make it far too light.", "These masses can depend strongly on the U, and with the same U two codes differed by a quarter in one of our tests. Real carriers in such a crystal may hop as small polarons, which are left out.", "In reality an actinide's 5f bands are much changed by spin–orbit coupling and by correlation, which are left out, so the figures for any edge that is made of them are only a rough guide.", "The remaining notes are on the crystal's structure and ground state.", "A partly filled 5f shell has several states in r²SCAN, and a calculation can end in one that is up to 0.1 eV per atom above the lowest, with another gap and another ranking of the magnetic orders.", "r²SCAN puts the filled 5f levels of plutonium too high and the empty ones too low, so the real gap may be much wider than r²SCAN's, as it was by 1.5 to 2 eV in our tests of three dioxides.", "With spin–orbit coupling a gap in r²SCAN+U+rVV10 is usually too narrow, so it needn't be nearer the real one than the gap without.", "r²SCAN+U+rVV10 can choose the wrong magnetic order, or give one to a crystal that really has none."], "caution": "Some of these results are doubtful; see the notes after them.", "structure": {"cell": {"a": 7.238, "c": 14.393}, "sites": [["Rb", "2b", 0, 0, 0], ["Mn", "2c", "1/3", "2/3", 0.25], ["Pu", "2d", "2/3", "1/3", 0.25], ["Br", "12i", 0.0182, 0.3815, 0.139]], "relaxed_in": "r²SCAN+U+rVV10 (U = 1.7 eV on Mn)", "starting_structure": "a calculated one from the Alexandria database"}, "values": {"electron_mass_mₑ": 35, "electron_masses_by_direction_mₑ": {"in the ab plane": 23, "along c": "over 50"}, "electron_density_of_states_mass_mₑ": 9.5, "effective_density_of_conduction_states_at_300_K_per_cm3": 7.3e+20, "conduction_bottom_at": "M", "distance_to_the_next_conduction_band_of_its_spin_eV": 0.0, "hole_mass_mₑ": "over 50", "hole_masses_by_direction_mₑ": {"in the ab plane": "over 50", "along c": "over 50"}, "hole_density_of_states_mass_mₑ": 20, "effective_density_of_valence_states_at_300_K_per_cm3": 2.2e+21, "valence_top_at": "M", "distance_to_the_next_valence_band_of_its_spin_eV": 0.15}, "ground_state": {"method": "r²SCAN+U+rVV10", "program": "dft", "energy_above_hull_meV_per_atom": 49, "magnetic_order": "antiferromagnetic"}, "notes_on_the_results": {"notes": ["Electrons, whose edge lies at M: 23.4 mₑ in the ab plane and 15000 along c, with a harmonic mean of 35.1. Their density-of-states mass, with all bands and valleys, is 9.48 mₑ. At the edge's own wavevector, the next band of its spin lies 0.10 eV higher. Among the states within 0.1 eV of the edge, that vertical distance falls to zero.", "Holes, whose edge lies at M: 1800 mₑ in the ab plane and over 100000 along c, with a harmonic mean of 2700. Their density-of-states mass, with all bands and valleys, is 19.5 mₑ. At the edge's own wavevector, the next band of its spin lies 0.22 eV lower. Among the states within 0.1 eV of the edge, that vertical distance falls to about 0.15 eV.", "The gap of these bands, 1.05 eV, is well under HSE06's, 3.41, so their edges may be other states than the real ones, or have other shapes.", "The remaining notes are on the crystal's structure and ground state.", "The ground state's moments on plutonium are the spins alone, without the orbital moments that spin–orbit coupling brings. The real moments on plutonium, and their order, may be quite different, or they may vanish.", "A distortion to a lower symmetry strains the crystal by up to 0.3% and shifts atoms by up to 0.03 Å, which is averaged out in the structure that is given."], "on_the_method": {"known_error": "We have no test on magnets or on bands as narrow as its electrons' and holes', whose masses depend strongly on the functional and the U, and whose real carriers often hop as small polarons."}}, "run_times": {"this_property": ["r²SCAN+U+rVV10 single point with band energies, 5 runs (18 atoms, 60 k-points, spin-polarised): from 8.1 min (bands at 2 k-points) to 27 min (bands at 320 k-points) on 16 vCPUs, summing to 84 min.", "BoltzTraP2, band interpolation and Boltzmann transport (18 atoms, 10 bands, 52 irreducible k-points): 3 s on 4 vCPUs (AMD EPYC).", "Together these used 22 vCPU-hours."]}}